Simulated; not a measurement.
{"series": "Exchange of hydroxide, oxide or water for C₉H₇NO, to give M(VI) with 1 × 8-hydroxyquinolinate, at a net charge of −1", "what_changes": "the element M", "about": "These values are gathered from the members' own records, and the series may have further members that aren't given here. A pair of members is compared in the methods that have both. The methods disagree on it if two put it in opposite orders, each by more than any stated margin, and it's otherwise too close to tell if one is within that margin. Signs are counted likewise. A percentage is null where the mean size is within the margin. Agreement between methods doesn't show that they're right.", "quantities": [{"quantity": "log₁₀ K of exchange, with 12 outer waters", "methods_and_checks": ["Single points in def2-TZVPD and SMD water, with any CCSD(T) in a local approximation (DLPNO) and near its basis limit, on B3LYP-D4's structures and vibrations of the lowest forms that a learned potential proposed, at 25 °C. Any CCSD(T) has ωB97M-V's outer waters. All methods share their arrangements, which scatter by about 6 kJ/mol a solute, so small differences between members may be chance. We found too few measured constants of this sort to check it. As a rough guide, this is the check of our binding constants. Against 553 binding constants that were measured, or follow from measured constants, ωB97M-V's values with 12 outer waters were 2.5 powers of ten off on average (50% of their mean size), with a mean error of +1.8."], "members": [{"member": "Mo", "note": "[MoO₃(OH)]⁻ + C₉H₇NO ⇌ [MoO₃(C₉H₆NO)(H₂O)]⁻.", "ωB97M-V": 5.5, "PBE0-D3(BJ)": 3.2, "r²SCAN-D4": 5.1}, {"member": "W", "note": "[WO₃(OH)]⁻ + C₉H₇NO ⇌ [WO₂(C₉H₆NO)(OH)₂]⁻.", "ωB97M-V": 9.1, "PBE0-D3(BJ)": 6.1, "r²SCAN-D4": 8.4}], "agreement": {"margin": 0.5, "all methods": {"on_each_member's_sign": {"agree": 2, "disagree": 0}, "on_each_pair's_order": {"agree": 1, "disagree": 0}}, "PBE0-D3(BJ) against ωB97M-V": {"on_each_member's_sign": {"agree": 2, "disagree": 0}, "on_each_pair's_order": {"agree": 1, "disagree": 0}, "mean_difference": -2.65, "mean_absolute_difference_as_percent_of_the_mean_size": 36.3, "mean_absolute_difference_in_changes_between_members_as_percent_of_their_mean_size": 19.4}, "r²SCAN-D4 against ωB97M-V": {"on_each_member's_sign": {"agree": 2, "disagree": 0}, "on_each_pair's_order": {"agree": 1, "disagree": 0}, "mean_difference": -0.55, "mean_absolute_difference_as_percent_of_the_mean_size": 7.5, "mean_absolute_difference_in_changes_between_members_as_percent_of_their_mean_size": 8.3}}}, {"quantity": "log₁₀ K of exchange, with no outer waters", "methods_and_checks": ["Single points in def2-TZVPD and SMD water, with any CCSD(T) in a local approximation (DLPNO) and near its basis limit, on B3LYP-D4's structures and vibrations of the lowest forms that a learned potential proposed, at 25 °C. Each species' form was chosen by ωB97M-V, allowing for outer waters, and so needn't be its lowest without them, or in another method. We found too few measured constants of this sort to check it. As a rough guide, this is the check of our binding constants. Against 553 binding constants that were measured, or follow from measured constants, ωB97M-V's values with no outer waters were 9.3 powers of ten off on average (185% of their mean size), with a mean error of +9.3."], "members": [{"member": "Mo", "note": "[MoO₃(OH)]⁻ + C₉H₇NO ⇌ [MoO₃(C₉H₆NO)(H₂O)]⁻.", "ωB97M-V": -1.4, "PBE0-D3(BJ)": -1.8, "r²SCAN-D4": 0.1, "LC-ωPBE-D3(BJ)": -1.2}, {"member": "W", "note": "[WO₃(OH)]⁻ + C₉H₇NO ⇌ [WO₂(C₉H₆NO)(OH)₂]⁻.", "ωB97M-V": 3.1, "PBE0-D3(BJ)": 2.2, "r²SCAN-D4": 3.9, "LC-ωPBE-D3(BJ)": 3.9}], "agreement": {"margin": 0.5, "all methods": {"on_each_member's_sign": {"agree": 1, "disagree": 0, "too_close_to_tell": 1}, "on_each_pair's_order": {"agree": 1, "disagree": 0}}, "PBE0-D3(BJ) against ωB97M-V": {"on_each_member's_sign": {"agree": 2, "disagree": 0}, "on_each_pair's_order": {"agree": 1, "disagree": 0}, "mean_difference": -0.65, "mean_absolute_difference_as_percent_of_the_mean_size": 28.9, "mean_absolute_difference_in_changes_between_members_as_percent_of_their_mean_size": 11.1}, "r²SCAN-D4 against ωB97M-V": {"on_each_member's_sign": {"agree": 1, "disagree": 0, "too_close_to_tell": 1}, "on_each_pair's_order": {"agree": 1, "disagree": 0}, "mean_difference": 1.15, "mean_absolute_difference_as_percent_of_the_mean_size": 51.1, "mean_absolute_difference_in_changes_between_members_as_percent_of_their_mean_size": 15.6}, "LC-ωPBE-D3(BJ) against ωB97M-V": {"on_each_member's_sign": {"agree": 2, "disagree": 0}, "on_each_pair's_order": {"agree": 1, "disagree": 0}, "mean_difference": 0.5, "mean_absolute_difference_as_percent_of_the_mean_size": 22.2, "mean_absolute_difference_in_changes_between_members_as_percent_of_their_mean_size": 13.3}}}, {"quantity": "the product's shortest bond from the centre to that ligand, in Å", "methods_and_checks": ["B3LYP-D4 in C-PCM water, with no outer waters. Each species' form was chosen by ωB97M-V, allowing for outer waters, and so needn't be its lowest without them, or in another method."], "members": [{"member": "Mo", "note": "In [MoO₃(C₉H₆NO)(H₂O)]⁻.", "B3LYP-D4": 2.113}, {"member": "W", "note": "In [WO₂(C₉H₆NO)(OH)₂]⁻.", "B3LYP-D4": 2.111}]}]}